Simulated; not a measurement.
{"material": "amorphous As₂₁Se₇₉", "nominal_atomic_percent": {"As": 21.0, "Se": 79.0}, "how_its_cells_were_made": "A learned potential (a NEP) cooled 6 melts of about 100 atoms (starting temperature 1200 K) at 0.7 K/ps, under 0.3 GPa, and another, PET-MAD, annealed them. VASP, in r²SCAN+rVV10 without spin, then relaxed each glass's atoms and volume at 0 K. The melts were cooled under a load, which was chosen to bring six trial glasses near their measured densities. So fast a quench leaves more disorder than a real glass has, and the composition may really crystallise or unmix.", "cells": 6, "density": {"method": "The volume that VASP's r²SCAN+rVV10 gave after the learned potential's quench.", "known_error": "It was about 4% under the measured density in 32 chalcogenide glasses and films.", "g_per_cm3": 4.27}, "thermal_conductivity": {"method": "Calculated by the harmonic theory of Allen and Feldman, in r²SCAN+rVV10 without spin, by our plane-wave PAW DFT code. That relaxed each cell's atoms again at its volume, to 0.003 eV/Å, and found its force constants by perturbation theory, at 300 eV and Γ. They were interpolated to 4×4×4 wavevectors, with the long-ranged forces of the Born charges. Those forces are left out in cells 3, 5 and 6, where the filled and empty levels at that k-point, which may be a defect's, lie within 0.5 eV, and the levels there are smeared by 0.05 eV. A mode's diffusivity sums its couplings to the others by the heat flux, and we gave that sum's delta function a Gaussian's standard deviation of 0.34 to 0.36 meV, which is four spacings of the lower half of the modes. The modes have Bose–Einstein statistics, and the structure is frozen at every temperature. Anharmonicity, the long free paths of sound waves, any electrons' heat and a film's interfaces are left out.", "known_error": "It usually reads low, and it failed its check on changes. For about 35 chalcogenide glasses and films at room temperature, it gave a median of about 0.75 of the measured value, and 0.6 to 1.15 for eight in ten. Most bulk selenides read about 0.7, as did Ge₂Sb₂Te₅, the best-measured film, while one laboratory's films and two Te-rich glasses mostly read high. It followed the changes among bulk Ge–Ga–Se glasses, but among like tellurides it did worse than assuming none. Other temperatures are unchecked, and many such glasses soften or crystallise below 600 K.", "numerical_tests": "In tests on about ten chalcogenide cells, another k-point moved the value at 300 K by up to 4%, and the recommended 500 eV by about 1% at most. Leaving out the Born charges' forces lowered it by 2 to 6%. VASP's force constants, with our own sum, gave 7% more in one cell. Twice the atoms moved GeSe₂'s by −1 ± 3%.", "cautions": ["Some of these results are doubtful; see the notes after them."], "at_300_k_w_per_m_k": 0.134, "its_standard_error_over_the_cells": 0.002, "by_cell_at_300_k_w_per_m_k": {"1": 0.14, "2": 0.137, "3": 0.132, "4": 0.139, "5": 0.126, "6": 0.133}, "thermal_diffusivity_at_300_k_mm2_per_s": 0.104, "by_temperature_w_per_m_k": {"100 K": 0.123, "150 K": 0.129, "200 K": 0.132, "250 K": 0.134, "300 K": 0.134, "400 K": 0.135, "500 K": 0.136, "600 K": 0.136}, "notes_on_the_results": {"cautions": ["In cell 3, some interpolated modes away from Γ are imaginary, and are left out."]}}, "minimum_thermal_conductivity": {"method": "Cahill and Pohl's formula, for comparison, with the speeds of sound from Voigt's averages of VASP's r²SCAN+rVV10 elastic constants. For those a learned potential proposed how the ions follow a strain.", "known_error": "It reads high. For about 35 chalcogenides, the value at 300 K was a median 1.3 times the measured one, and 1.1 to 2.1 for eight in ten. Such cells' Young's moduli average about 14% under the measured ones, so the speeds are probably a little low.", "longitudinal_and_transverse_speeds_km_per_s": [2.03, 1.08], "at_300_k_w_per_m_k": 0.24, "at_high_temperature_w_per_m_k": 0.24}, "thermodynamics": {"method": "Our harmonic sums over the same r²SCAN+rVV10 modes of our DFT code, at constant volume.", "known_error": "They weren't checked against measurements. They leave out anharmonicity, expansion, the glass transition and the configurational entropy.", "heat_capacity_j_per_g_k": {"100 K": 0.228, "150 K": 0.268, "200 K": 0.288, "250 K": 0.298, "300 K": 0.304, "400 K": 0.311, "500 K": 0.314, "600 K": 0.315}, "vibrational_entropy_at_300_k_j_per_k_and_mole_of_atoms": 43.5, "zero_point_energy_mev_per_atom": 25.1}, "vibrations": {"method": "Our sums over the same harmonic r²SCAN+rVV10 modes and Allen–Feldman diffusivities of our DFT code, with the cells pooled. A participation ratio is 1 where all atoms share a mode's energy equally.", "known_error": "They weren't checked against measurements. In four cells of various glasses, VASP's wavenumbers agreed within about 5 cm⁻¹ (root mean square). So small a cell describes the lowest band poorly, and overstates a localised mode's participation ratio.", "columns": ["per cent of the modes", "their mean diffusivity in mm²/s", "per cent of the conductivity at 300 K", "their mean participation ratio at Γ", "per cent of the infrared intensity at Γ, by the Born charges of cells 1, 2 and 4"], "by_wavenumber_per_cm": {"0 to 20": [3.8, 0.371, 14.1, 0.45, 0.2], "20 to 40": [11.0, 0.236, 26.2, 0.49, 0.7], "40 to 60": [12.0, 0.172, 20.9, 0.47, 1.9], "60 to 80": [10.4, 0.131, 13.7, 0.44, 3.0], "80 to 100": [9.5, 0.095, 9.0, 0.39, 3.1], "100 to 120": [8.6, 0.073, 6.2, 0.34, 3.4], "120 to 140": [6.5, 0.038, 2.4, 0.24, 2.7], "140 to 160": [1.6, 0.009, 0.1, 0.09, 0.4], "160 to 180": [0.2, 0.005, 0.0, 0.05, 0.0], "180 to 200": [1.4, 0.013, 0.2, 0.05, 9.2], "200 to 220": [5.8, 0.022, 1.2, 0.13, 28.2], "220 to 240": [9.2, 0.029, 2.5, 0.19, 26.4], "240 to 260": [9.1, 0.023, 1.9, 0.19, 10.1], "260 to 280": [9.3, 0.018, 1.5, 0.15, 9.0], "280 to 300": [1.5, 0.006, 0.1, 0.06, 1.7], "300 to 320": [0.2, 0.0, 0.0, 0.02, 0.1]}}, "dielectric_response": {"method": "Perturbation theory in r²SCAN+rVV10 by our DFT code, on one shifted k-point, with the ions' part from the harmonic modes at Γ. One soft mode can dominate that part in a cell, so these are medians over cells 1, 2 and 4.", "known_error": "These weren't checked against measurements, and defect levels in a quenched cell's gap can inflate them. In 99 chalcogenide cells the electronic constant was a median 6% above that of a method in VASP, and the static one 9%.", "electronic_dielectric_constant": 7.7, "static_dielectric_constant": 9.73, "mean_born_charges_e": {"As": 1.64, "Se": -0.43}}, "run_times": ["r²SCAN+rVV10 relaxation, perturbation theory with a field and Allen–Feldman sums in our DFT code, 3 runs (97 to 104 atoms): 930 to 1,205 s each on 16 vCPUs (AMD EPYC).", "r²SCAN+rVV10 relaxation, perturbation theory and Allen–Feldman sums in our DFT code, 3 runs (97 to 103 atoms): 938 to 1,142 s each on 16 vCPUs (AMD EPYC)."]}